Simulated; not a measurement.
{"molecule": "PEt2", "what": "The cross section and rate for the ionisation of diethylphosphorus by electrons, with its polarisability, in the gas", "formula": "C4H10P", "ligands": {"Et": "ethyl"}, "about": "Each species is calculated as one molecule in vacuum, in its lowest form found. Molecules are chosen to fill series, and some have never been made.", "series": ["The ions of MEt2, in the gas", "The ions of PX2, in the gas", "The ions of PH₂₋ₙEtₙ, in the gas", "The ions of PEtₙ, in the gas"], "method": {"structure": "The lowest form found of the neutral, a doublet, from starts that the learned potential OrbMol-v2 proposed. It was relaxed in ωB97X-D3(BJ), in PySCF.", "cross_section": "The binary-encounter-Bethe (BEB) model of Kim and Rudd (Phys. Rev. A 50, 3954), a formula with no fitted constant, on the binding and kinetic energies of Hartree–Fock orbitals from PySCF 2.15.1. Those are in def2-TZVP. The level with the largest share (96%) of the orbital that ωB97X-D3(BJ)'s ion lacks is moved to ωB97M-V's vertical ionisation energy, as is any that lies above that, and the others keep Hartree–Fock's energies, which are often too deep. The rates depend strongly on those levels, so they're rougher than the peak. It's the total over all the ions that a collision gives, but leaves out excitation followed by autoionisation. Orbitals of like energies are listed together. Atoms beyond Ne have that basis uncontracted, and SBKJC core potentials, after Huo and Kim (Chem. Phys. Lett. 319, 576). Ionisation from those cores is left out.", "on_G₀W₀'s_levels": "The same sum, on ωB97X-D3(BJ)'s orbitals in that basis, with their binding energies from PySCF's G₀W₀ (density-fitted, by analytic continuation), and with no level moved. Each estimates a band of the photoelectron spectrum, without spin–orbit coupling, though beyond about 20 eV a real band often breaks up into satellites. Levels that DFT puts deeper than 40 eV only keep DFT's energies, and are marked so. A level's make-up is Löwdin's, in the free atoms' orbitals. Each spin has levels of its own, which only roughly stand for the ion's multiplets.", "dipole_and_polarisability": "ωB97M-V without its VV10 term, in PySCF, with all electrons in x2c-TZVPPall and diffuse functions. The polarisability is the electronic part alone, from the dipole in small static fields."}, "checks_against_measurements": ["On 13 measured peak cross sections of main-group molecules (etchants, CO2 and halides of Si, Ga, Ge and Sn), BEB on Hartree–Fock's levels is off by a mean of 1.54 Å² (20.6%), and it misses the limits that were set beforehand (20% in values, 50% in their differences, and 85% of those with the right sign). Its mean signed error is -9.8%, and its largest is 3.71 Å². Its differences between related molecules are 38% off, and 10 of the 11 that are clearly not zero have the right sign. On those 13, BEB on G₀W₀'s levels is off by 22.7%, and misses the limits too. On 7 more (alcohols, oxides of nitrogen and C2H2), which are too few to judge, the two are off by 12.5% and 20.6%, or 16.1% and 19.5% with a rough value for SiMe4.", "The rates, and the cross sections away from the peak, aren't checked.", "On 240 measured photoelectron bands up to 20 eV, of 50 small closed-shell molecules with no metal (matched in order), G₀W₀ is off by a mean of 0.24 eV (1.6%) and at most 1.0 eV, which passes the limit of 3% that was set beforehand. On 58 measured first bands of closed shells, many with heavy atoms, G₀W₀ is off by a mean of 0.15 eV (1.3%) and at most 0.5 eV, which passes the limit of 3% that was set beforehand. Radicals' aren't checked.", "On 16 measured polarisabilities (of hydrides, halides, three metallocenes and OsO4), ωB97M-V is off by a mean of 0.31 Å³ (3.6%), which passes the limit of 6% that was set beforehand, as do its trends. It had no case like this one, so this counts as unchecked."], "vertical_ionisation_energy_eV": {"ωB97M-V": 7.78, "PBE0-D3(BJ)": 7.98, "r²SCAN-D4": 8.05, "B2GP-PLYP-D3(BJ)": 7.92, "CCSD(T)": 7.94}, "Hartree–Fock_orbitals_[binding_eV,kinetic_eV,electrons]": [[8.9, 17.9, 1, "moved to the ionisation energy"], [9.7, 20.1, 1], [10.2, 21.9, 1], [11.7, 31.3, 2], [13.2, 28.6, 2], [13.7, 32.2, 2], [13.8, 26.8, 2], [14.4, 27.6, 2], [15.1, 29.4, 2], [16.2, 24.4, 4], [16.7, 23.3, 1], [17.0, 22.3, 1], [18.6, 20.0, 1], [19.8, 21.0, 1], [22.5, 34.7, 2], [24.1, 29.4, 2], [27.7, 34.7, 2], [28.5, 30.8, 2], [305.5, 435.9, 8]], "BEB_cross_section_Å²": {"8 eV": 0.0364, "10 eV": 0.411, "12 eV": 1.07, "15 eV": 2.48, "20 eV": 5.77, "30 eV": 10.5, "50 eV": 14.3, "70 eV": 14.9, "100 eV": 14.2, "200 eV": 11.0, "500 eV": 6.32, "1000 eV": 3.8}, "its_peak": {"eV": 69, "Å²": 14.9}, "BEB_rate_coefficient_for_Maxwellian_electrons_m³_per_s": {"kT = 2 eV": {"value": 6e-16, "with_the_methods'_highest_and_lowest_ionisation_energies": [5.4e-16, 6e-16]}, "kT = 3 eV": {"value": 3.9e-15, "with_the_methods'_highest_and_lowest_ionisation_energies": [3.7e-15, 3.9e-15]}, "kT = 5 eV": {"value": 2.2e-14, "with_the_methods'_highest_and_lowest_ionisation_energies": [2.1e-14, 2.2e-14]}, "kT = 10 eV": {"value": 1.1e-13, "with_the_methods'_highest_and_lowest_ionisation_energies": [1.1e-13, 1.1e-13]}}, "on_G₀W₀'s_levels": {"G₀W₀_levels_[binding_eV,kinetic_eV,electrons,make-up]": [[8.2, 17.9, 1, "88% P 3p"], [9.4, 21.4, 1, "55% P 3p"], [9.8, 22.5, 1, "52% P 3p, 20% C 2p"], [11.1, 31.9, 2, "60% C 2p, 22% P 3p"], [12.6, 29.2, 2, "52% C 2p, 46% H 1s"], [12.9, 32.9, 2, "72% C 2p, 26% H 1s"], [13.1, 27.3, 2, "52% C 2p, 44% H 1s"], [13.6, 27.5, 2, "58% C 2p, 31% H 1s"], [14.1, 30.4, 2, "73% C 2p, 20% H 1s"], [15.2, 24.7, 4, "65% C 2p, 27% H 1s"], [15.7, 23.0, 2, "63% C 2p, 29% H 1s"], [17.1, 20.8, 1, "47% C 2p, 31% P 3s"], [17.7, 21.6, 1, "40% C 2p, 31% P 3s"], [20.1, 35.8, 2, "40% C 2s, 36% H 1s"], [21.4, 29.8, 2, "34% C 2s, 26% H 1s"], [24.2, 35.5, 2, "60% C 2s, 27% H 1s"], [24.7, 30.9, 2, "56% C 2s, 24% H 1s"], [279.5, 435.5, 8, "99% C 1s", "DFT's"]], "BEB_cross_section_Å²": {"10 eV": 0.351, "12 eV": 1.09, "15 eV": 2.85, "20 eV": 6.64, "30 eV": 11.9, "50 eV": 15.8, "70 eV": 16.3, "100 eV": 15.5, "200 eV": 11.9, "500 eV": 6.81, "1000 eV": 4.08}, "its_peak": {"eV": 67, "Å²": 16.3}, "BEB_rate_coefficient_for_Maxwellian_electrons_m³_per_s": {"kT = 2 eV": 6e-16, "kT = 3 eV": 4.2e-15, "kT = 5 eV": 2.5e-14, "kT = 10 eV": 1.2e-13}, "agreement": "Its first level, at 8.15 eV, is 5% above ωB97M-V's vertical ionisation energy. Its peak is 10% above that on Hartree–Fock's levels, and its rate at kT = 3 eV is 8% above theirs."}, "in_ωB97M-V": {"dipole_moment_D": 1.48, "mean_polarisability_Å³": 12.1}, "atoms_in_ωB97X-D3(BJ)_Å": "P 0.000 0.000 0.000; C 2.110 -1.357 -1.270; C 1.769 -0.523 -0.035; H 1.919 -0.791 -2.196; H 3.170 -1.658 -1.272; H 1.499 -2.273 -1.312; H 2.400 0.383 0.010; H 1.982 -1.089 0.889; C -1.346 1.535 1.933; C 0.020 0.941 1.587; H -1.313 2.092 2.883; H -1.688 2.228 1.148; H -2.109 0.747 2.032; H 0.783 1.736 1.510; H 0.365 0.263 2.388", "run_times": ["ωB97X-D3(BJ) relaxations of a neutral species, with its vibrations, and its single points in four functionals and with spin–orbit coupling, and its ions at that structure, its Hartree–Fock orbitals and its dipole in small fields, in PySCF (15 atoms): 625 s on 4 vCPUs (AMD EPYC).", "ωB97X-D3(BJ) single points of a neutral and its cation, with the neutral's Hartree–Fock orbitals and G0W0 levels, in PySCF (15 atoms): 86 s on 4 vCPUs (AMD EPYC)."]}